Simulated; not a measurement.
{"film": "amorphous SiOCN with 11% H", "gas": "HBr", "bond": "Si–C", "reaction": "Si–C + HBr → Si–Br + H–C", "method": "Plane-wave PAW DFT in VASP 6.6.1, at Γ, in fixed periodic cells with one molecule and no spin. The learned potential PET-MAD, with D3(BJ), proposed paths from each bond's roomiest sides, chose the bonds that DFT repeats, and chose the optimiser's steps. r²SCAN+rVV10 converged every minimum and saddle on its own forces at 400 eV, and relaxed down both sides of each saddle. Vibrations, and the energies that an outcome or a doubt quotes, are also at those settings. The other energies are single points at those structures, at 600 eV and with harder PAW datasets for most non-metals, in r²SCAN+rVV10, r²SCAN, rev-vdW-DF2 and PBE0-D3(BJ), of which the last three may prefer other structures. The top and the products were also tried as a triplet and with opposed spins, in r²SCAN+rVV10.", "cells": "The film is modelled by 5 periodic cells, with no surface, which were chosen from 12 for a low energy and a wide gap. Each was built from chosen groups, with no dangling bond, by Wooten, Winer and Weaire's bond switching on our own rough springs, at a chosen 2.25 g/cm³, so its chemistry is assumed, and a deposited film has more defects. The learned potential PET-MAD-S 1.6 then relaxed each, with or without a brief anneal, and kept whichever of 40 or more local disturbances lowered it, and r²SCAN+rVV10 relaxed it to zero stress. This record uses 3 of them, with their atoms relaxed again in VASP.", "atoms_in_a_cell": {"Si": 40, "O": 40, "N": 18, "C": 10, "H": 14}, "check_against_measurements": "These reactions missed our check against the literature, which is thin, and covers only H₂O and H₂ at Si–O, Ge–O, Si–Si and Si–N. With zero-point energies, r²SCAN+rVV10's lowest energies of reaction were 0.5 to 1.6 eV under four measured enthalpies, in silica, a sodium silicate and amorphous silicon, with one sign right. That mean error of 1.1 eV, or 530% of their size, misses both our first mark of 35% and the looser 0.3 eV that replaced it. Looking afterwards, we found each measured value between our lowest and typical ones, so these quickly made cells' most strained bonds are probably weaker than those that such measurements see. Only two of three measured orders were right, as H₂ came out harder to free from silicon than from its nitride. Two barriers met their mark of 25% on average, which says little: H₂'s release from silicon was 36% too high, and SiO₂'s typical barrier for H₂O matched a value that a model only extrapolates from the growth of cracks.", "known_errors": "In 14 such reactions of small molecules, all four functionals put the top too low against CCSD(T), by 0.16 to 0.23 eV on average (12 to 18%). So their agreement doesn't bound the error, and a rate may be 10³ to 10⁴ times too high at 25 °C, though tunnelling would raise the true one. Their energies of reaction were 0.03 to 0.05 eV off (4 to 8%). At 26 bonds in films, none of them a sulphide or selenide, our second DFT code agreed in r²SCAN+rVV10 to about 0.01 eV (1 to 2%). So did a 2×2×2 mesh, but for In₂O₃ and silicon's Si–Si, where it was 0.05 to 0.08 eV higher (3 to 13%). The search can miss the molecule's lowest pose near a bond, which leaves a barrier too low. The rest is by the learned potential. In a cell twice as wide, tops moved by 0.05 eV on average (3%) and products by 0.08 eV (13%), mostly down. The choice of random bonds leaves a typical value unsure by about 0.2 eV (11% of a top, and 27% of an energy of reaction), and a lowest value depends on these cells' few most strained bonds. In eight cases of silicon's compounds with no metal, a search with twice the effort moved no lowest or median top or energy of reaction by over 0.07 eV (7% of their mean size).", "definitions": "The molecule H–Y splits across one of the film's bonds M–X, to give M–Y and X–H. Here M is Si, X is C, and Y is the molecule's Br. Energies over the free gas include the strain of making room in a cell of fixed volume, which a surface would spare, and which can outweigh the bonds' own energies in a dense film or for a large molecule. The molecule reacts alone, inside the film. A second molecule, a surface, a charge or a radical can lower the barrier greatly. Other reactions, as where H goes to an atom that isn't bonded to M, weren't searched, and may be easier or end lower. These products too may lie lower once they have moved further apart. The top is the path's highest saddle, and the barrier counts from the lowest minimum found before it, which is usually the intact molecule near the bond or bound to M. Its way through the film to that minimum isn't included, and may be the slower step. The potential also proposed other forms of the molecule and of the products near the path's two ends, and the ways between those and the path weren't followed. The energy of reaction is that of the products' lowest form found. Where the film relaxed lower once the gas was taken away, energies count from that. Rates are for one bond, by harmonic transition-state theory, with no tunnelling or back reaction. Only the molecule, M, X and X's own H vibrate, none more softly than 60 cm⁻¹. A prefactor goes with the barrier as given, and so holds the zero-point term. The rate at 1 bar is the rate once there times the chance that a molecule is there, in equilibrium with an ideal gas, and free energies have each gas at 1 bar. The film needn't last at these temperatures.", "search": "The cells have 90 such bonds. The potential searched 24 at random, and 24 more whose tops or products were their cell's lowest in a quicker look at the rest. At the random ones it found a saddle at 13, products that didn't last at 8, no path at 2 and the molecule splitting at another bond first at 1. Those counts aren't DFT's.", "summary_eV": {"the lowest top over the free gas": {"r²SCAN+rVV10": 0.48, "r²SCAN": 0.81, "rev-vdW-DF2": 0.65, "PBE0-D3(BJ)": 0.49}, "the barrier at the bond with the lowest top": {"r²SCAN+rVV10": 1.08, "r²SCAN": 1.09, "rev-vdW-DF2": 1.25, "PBE0-D3(BJ)": 1.13}, "the lowest energy of reaction": {"r²SCAN+rVV10": -2.68, "r²SCAN": -2.35, "rev-vdW-DF2": -2.18, "PBE0-D3(BJ)": -2.89}, "a typical top over the free gas": {"r²SCAN+rVV10": 1.83, "r²SCAN": 2.19, "rev-vdW-DF2": 1.89, "PBE0-D3(BJ)": 1.86, "note": "It's over 3 bonds. The potential found a path of this reaction's own at only 13 of 24 random bonds. A doubt at one of them: The path's stretches weren't all joined by saddles' own descents, so it may have a further hump. A doubt at one of them: The path's stretches weren't all joined by saddles' own descents, so it may have a further hump."}, "a typical barrier": {"r²SCAN+rVV10": 2.41, "r²SCAN": 2.45, "rev-vdW-DF2": 2.47, "PBE0-D3(BJ)": 2.49, "note": "It's over 3 bonds. The potential found a path of this reaction's own at only 13 of 24 random bonds. A doubt at one of them: The path's stretches weren't all joined by saddles' own descents, so it may have a further hump. A doubt at one of them: The path's stretches weren't all joined by saddles' own descents, so it may have a further hump."}, "a typical energy of reaction": {"r²SCAN+rVV10": 0.53, "r²SCAN": 0.91, "rev-vdW-DF2": 0.64, "PBE0-D3(BJ)": 0.45, "note": "It's over 3 bonds. The potential found a path of this reaction's own at only 13 of 24 random bonds."}}, "methods_agree_on": {"the sign of the lowest energy of reaction": true, "the sign of a typical energy of reaction": true, "the order of the bonds' tops": true, "the order of their energies of reaction": true}, "bonds": [{"cell": 2, "atoms_M_and_X": [5, 108], "chosen_for": "being typical", "outcome": "The path has one saddle. With the rest of the film held, the reacting atoms have no unstable vibration at the top, so their softest stands in for it, and any rate is rougher.", "over_the_free_gas_and_the_bare_film_eV": {"before the top": {"r²SCAN+rVV10": -0.55, "r²SCAN": -0.23, "rev-vdW-DF2": -0.54, "PBE0-D3(BJ)": -0.61}, "top": {"r²SCAN+rVV10": 1.61, "r²SCAN": 1.99, "rev-vdW-DF2": 1.73, "PBE0-D3(BJ)": 1.62}, "products": {"r²SCAN+rVV10": 0.92, "r²SCAN": 1.28, "rev-vdW-DF2": 1.1, "PBE0-D3(BJ)": 0.78}}, "barrier_eV": {"r²SCAN+rVV10": 2.16, "r²SCAN": 2.22, "rev-vdW-DF2": 2.27, "PBE0-D3(BJ)": 2.23}, "r²SCAN+rVV10": {"zero-point_energies_to_add_eV": {"before the top": 0.04, "top": 0.02, "products": 0.19}, "bare_film": {"M's_neighbours_Å": "O 1.61, O 1.63, N 1.77, C 1.88", "X's_neighbours_Å": "H 1.10, H 1.10, Si 1.87, Si 1.88", "angles_at_X_from_M_degrees": [106, 106, 129], "distances_Å": {"M–X": 1.88}, "Bader_charges": {"M": 3.11, "X": -1.49}, "gap_at_Γ_eV": {"r²SCAN+rVV10": 4.34, "PBE0-D3(BJ)": 6.04}}, "before the top": {"distances_Å": {"M–X": 1.88, "M–Y": 7.03, "Y–H": 1.45, "X–H": 5.7}, "Bader_charges": {"M": 3.11, "X": -1.5, "Y": -0.25, "H": 0.25}, "Y's_neighbours_Å": "H 1.45", "gap_at_Γ_eV": {"r²SCAN+rVV10": 4.35, "PBE0-D3(BJ)": 6.04}}, "top": {"distances_Å": {"M–X": 2.16, "M–Y": 3.12, "Y–H": 1.93, "X–H": 1.23}, "Bader_charges": {"M": 3.1, "X": -1.23, "Y": -0.62, "H": 0.25}, "gap_at_Γ_eV": {"r²SCAN+rVV10": 3.71, "PBE0-D3(BJ)": 5.27}}, "products": {"distances_Å": {"M–X": 2.79, "M–Y": 2.33, "Y–H": 2.68, "X–H": 1.09}, "Bader_charges": {"M": 3.04, "X": -0.74, "Y": -0.66, "H": -0.09}, "Y's_neighbours_Å": "Si 2.33", "gap_at_Γ_eV": {"r²SCAN+rVV10": 3.97, "PBE0-D3(BJ)": 5.68}}, "atoms_about_M_at_the_top_Å": "Si(M) 0.00 0.00 0.00; O 0.08 1.51 0.48; O 1.50 -0.49 -0.18; N -1.25 -0.71 0.97; H(H) 0.08 0.22 -1.98; H -1.05 -1.44 -1.15; C(X) -0.72 -0.71 -1.91; H -1.64 -0.22 -2.25; O 0.64 -0.71 2.63; Si -2.75 0.17 0.98; Br(Y) 0.96 1.92 -2.27; Si -0.03 -1.97 -3.17; O 0.20 -3.34 -2.31; O 1.40 -1.53 -3.81; O -0.13 0.22 -4.77; H -0.84 2.83 -3.80; O -1.13 -2.31 -4.34; O 1.51 2.73 -4.99", "rates": {"25 °C": {"log10_prefactor_per_s": 12.2, "log10_rate_once_there_per_s": -24.3, "log10_rate_at_1_bar_per_s": -24.3, "its_range_over_the_methods": [-29.2, -24.3], "free_energy_of_reaction_eV": 1.56}, "400 °C": {"log10_prefactor_per_s": 11.9, "log10_rate_once_there_per_s": -4.2, "log10_rate_at_1_bar_per_s": -7.4, "its_range_over_the_methods": [-10.2, -7.4], "free_energy_of_reaction_eV": 2.16}, "900 °C": {"log10_prefactor_per_s": 11.9, "log10_rate_once_there_per_s": 2.6, "log10_rate_at_1_bar_per_s": -2.0, "its_range_over_the_methods": [-3.6, -2.0], "free_energy_of_reaction_eV": 2.93}}}}, {"cell": 2, "atoms_M_and_X": [26, 96], "chosen_for": "a low top", "outcome": "The path has 2 saddles.", "over_the_free_gas_and_the_bare_film_eV": {"before the top": {"r²SCAN+rVV10": -0.55, "r²SCAN": -0.23, "rev-vdW-DF2": -0.54, "PBE0-D3(BJ)": -0.61}, "top": {"r²SCAN+rVV10": 0.74, "r²SCAN": 1.07, "rev-vdW-DF2": 0.74, "PBE0-D3(BJ)": 0.75}, "products": {"r²SCAN+rVV10": 0.01, "r²SCAN": 0.3, "rev-vdW-DF2": 0.15, "PBE0-D3(BJ)": -0.08}}, "barrier_eV": {"r²SCAN+rVV10": 1.28, "r²SCAN": 1.3, "rev-vdW-DF2": 1.28, "PBE0-D3(BJ)": 1.36}, "r²SCAN+rVV10": {"zero-point_energies_to_add_eV": {"before the top": 0.04, "top": -0.02, "products": 0.17}, "top's_imaginary_wavenumber_with_the_rest_of_the_film_held_per_cm": 983, "each_step's_start,_saddle_and_end_over_the_path's_start,_at_the_search's_settings,_eV": [[0.0, 1.28, 0.28], [0.28, 0.84, 0.55]], "bare_film": {"M's_neighbours_Å": "O 1.62, N 1.77, C 1.84, C 2.03", "X's_neighbours_Å": "Si 1.85, Si 1.89, Si 1.96, Si 2.03", "angles_at_X_from_M_degrees": [99, 115, 116], "distances_Å": {"M–X": 2.03}, "Bader_charges": {"M": 2.93, "X": -2.69}, "gap_at_Γ_eV": {"r²SCAN+rVV10": 4.34, "PBE0-D3(BJ)": 6.04}}, "before the top": {"distances_Å": {"M–X": 2.02, "M–Y": 3.94, "Y–H": 1.45, "X–H": 3.66}, "Bader_charges": {"M": 2.93, "X": -2.69, "Y": -0.24, "H": 0.24}, "Y's_neighbours_Å": "H 1.45", "gap_at_Γ_eV": {"r²SCAN+rVV10": 4.35, "PBE0-D3(BJ)": 6.04}}, "top": {"distances_Å": {"M–X": 2.24, "M–Y": 3.29, "Y–H": 1.86, "X–H": 1.43}, "Bader_charges": {"M": 2.89, "X": -2.43, "Y": -0.54, "H": 0.24}, "gap_at_Γ_eV": {"r²SCAN+rVV10": 3.83, "PBE0-D3(BJ)": 5.38}}, "products": {"distances_Å": {"M–X": 3.42, "M–Y": 2.35, "Y–H": 3.49, "X–H": 1.09}, "Bader_charges": {"M": 2.87, "X": -2.17, "Y": -0.64, "H": 0.07}, "Y's_neighbours_Å": "Si 2.35", "gap_at_Γ_eV": {"r²SCAN+rVV10": 3.74, "PBE0-D3(BJ)": 5.46}}, "atoms_about_M_at_the_top_Å": "Si(M) 0.00 0.00 0.00; O -0.40 -0.39 1.50; N -1.38 0.86 -0.55; C 1.39 1.04 -0.57; H(H) 1.33 -1.66 0.44; C(X) 0.55 -2.06 -0.69; H 0.99 2.04 -0.75; H 2.22 1.10 0.14; Si -1.56 -1.35 2.12; Si -1.97 0.65 -2.15; Si 2.15 0.26 -2.06; Si -0.25 -1.77 -2.42; Br(Y) 2.46 -1.16 1.84; O 3.03 -0.92 -1.29; C 0.96 -0.63 -3.27; Si -0.23 -3.58 0.18; Si 2.42 -2.46 -1.24; O 0.99 -4.02 1.17; N 3.24 -3.63 -0.19; H 5.29 -0.72 1.29; H 3.77 -3.27 2.78", "rates": {"25 °C": {"log10_prefactor_per_s": 13.3, "log10_rate_once_there_per_s": -8.4, "log10_rate_at_1_bar_per_s": -8.4, "its_range_over_the_methods": [-12.5, -8.4], "free_energy_of_reaction_eV": 0.64}, "400 °C": {"log10_prefactor_per_s": 12.8, "log10_rate_once_there_per_s": 3.2, "log10_rate_at_1_bar_per_s": 0.0, "its_range_over_the_methods": [-2.5, 0.0], "free_energy_of_reaction_eV": 1.25}, "900 °C": {"log10_prefactor_per_s": 12.6, "log10_rate_once_there_per_s": 7.1, "log10_rate_at_1_bar_per_s": 2.5, "its_range_over_the_methods": [1.1, 2.5], "free_energy_of_reaction_eV": 2.04}}}}, {"cell": 3, "atoms_M_and_X": [6, 105], "chosen_for": "being typical", "outcome": "The path has 2 saddles.", "over_the_free_gas_and_the_bare_film_eV": {"before the top": {"r²SCAN+rVV10": -0.6, "r²SCAN": -0.28, "rev-vdW-DF2": -0.6, "PBE0-D3(BJ)": -0.65}, "top": {"r²SCAN+rVV10": 2.42, "r²SCAN": 2.79, "rev-vdW-DF2": 2.4, "PBE0-D3(BJ)": 2.49}, "products": {"r²SCAN+rVV10": 0.76, "r²SCAN": 1.15, "rev-vdW-DF2": 0.79, "PBE0-D3(BJ)": 0.7}}, "barrier_eV": {"r²SCAN+rVV10": 3.02, "r²SCAN": 3.07, "rev-vdW-DF2": 3.0, "PBE0-D3(BJ)": 3.13}, "r²SCAN+rVV10": {"zero-point_energies_to_add_eV": {"before the top": 0.04, "top": 0.12, "products": 0.18}, "top's_imaginary_wavenumber_with_the_rest_of_the_film_held_per_cm": 53, "each_step's_start,_saddle_and_end_over_the_path's_start,_at_the_search's_settings,_eV": [[0.0, 2.04, 1.64], [1.64, 3.05, 1.39]], "bare_film": {"M's_neighbours_Å": "O 1.68, C 1.84, C 1.89, C 1.95", "X's_neighbours_Å": "H 1.09, H 1.10, Si 1.84, Si 1.86", "angles_at_X_from_M_degrees": [105, 109, 114], "distances_Å": {"M–X": 1.84}, "Bader_charges": {"M": 2.88, "X": -1.48}, "gap_at_Γ_eV": {"r²SCAN+rVV10": 4.68, "PBE0-D3(BJ)": 6.46}}, "before the top": {"distances_Å": {"M–X": 1.84, "M–Y": 5.43, "Y–H": 1.44, "X–H": 5.79}, "Bader_charges": {"M": 2.88, "X": -1.49, "Y": -0.18, "H": 0.19}, "Y's_neighbours_Å": "H 1.44", "gap_at_Γ_eV": {"r²SCAN+rVV10": 4.67, "PBE0-D3(BJ)": 6.47}}, "top": {"distances_Å": {"M–X": 2.86, "M–Y": 3.46, "Y–H": 4.27, "X–H": 1.11}, "Bader_charges": {"M": 2.63, "X": -0.77, "Y": -0.66, "H": 0.03}, "gap_at_Γ_eV": {"r²SCAN+rVV10": 1.48, "PBE0-D3(BJ)": 2.98}}, "products": {"distances_Å": {"M–X": 3.35, "M–Y": 2.23, "Y–H": 4.01, "X–H": 1.09}, "Bader_charges": {"M": 2.78, "X": -0.72, "Y": -0.67, "H": 0.06}, "Y's_neighbours_Å": "Si 2.23", "gap_at_Γ_eV": {"r²SCAN+rVV10": 4.65, "PBE0-D3(BJ)": 6.33}}, "atoms_about_M_at_the_top_Å": "Si(M) 0.00 0.00 0.00; O -0.36 0.87 -1.32; C -1.53 -1.01 0.30; C 0.60 0.98 1.51; H 1.15 -1.88 1.17; C(X) 2.00 -1.98 0.49; Si -2.08 -0.27 1.99; Si -0.86 2.23 1.74; H 1.68 -2.41 -0.47; Si -2.74 -0.46 -1.08; Si 3.28 -0.60 0.29; H 2.94 1.35 -1.03; Br(Y) 2.20 -0.51 -2.62; H(H) 2.61 -2.75 1.00; H 0.66 -1.44 -3.84; O 3.73 -0.23 1.86; O 0.25 1.23 -4.00; O 4.29 -1.27 -0.79; O 5.36 -2.04 1.58; H 2.19 -5.27 2.07; O 4.01 -3.88 2.78", "rates": {"25 °C": {"log10_prefactor_per_s": 10.6, "log10_rate_once_there_per_s": -40.5, "log10_rate_at_1_bar_per_s": -40.5, "its_range_over_the_methods": [-44.1, -40.1], "free_energy_of_reaction_eV": 1.4}, "400 °C": {"log10_prefactor_per_s": 11.3, "log10_rate_once_there_per_s": -11.3, "log10_rate_at_1_bar_per_s": -13.9, "its_range_over_the_methods": [-16.6, -13.7], "free_energy_of_reaction_eV": 2.0}, "900 °C": {"log10_prefactor_per_s": 11.5, "log10_rate_once_there_per_s": -1.5, "log10_rate_at_1_bar_per_s": -5.7, "its_range_over_the_methods": [-7.2, -5.5], "free_energy_of_reaction_eV": 2.78}}}, "doubts": ["Some of these results are doubtful; see the notes after them."], "notes_on_the_results": {"doubts": ["The path's stretches weren't all joined by saddles' own descents, so it may have a further hump."]}}, {"cell": 3, "atoms_M_and_X": [14, 105], "chosen_for": "being typical", "outcome": "The path has 2 saddles.", "over_the_free_gas_and_the_bare_film_eV": {"before the top": {"r²SCAN+rVV10": -0.59, "r²SCAN": -0.28, "rev-vdW-DF2": -0.6, "PBE0-D3(BJ)": -0.64}, "top": {"r²SCAN+rVV10": 1.44, "r²SCAN": 1.78, "rev-vdW-DF2": 1.53, "PBE0-D3(BJ)": 1.46}, "products": {"r²SCAN+rVV10": -0.08, "r²SCAN": 0.31, "rev-vdW-DF2": 0.03, "PBE0-D3(BJ)": -0.12}}, "barrier_eV": {"r²SCAN+rVV10": 2.04, "r²SCAN": 2.06, "rev-vdW-DF2": 2.13, "PBE0-D3(BJ)": 2.1}, "r²SCAN+rVV10": {"zero-point_energies_to_add_eV": {"before the top": 0.04, "top": 0.0, "products": 0.16}, "top's_imaginary_wavenumber_with_the_rest_of_the_film_held_per_cm": 417, "each_step's_start,_saddle_and_end_over_the_path's_start,_at_the_search's_settings,_eV": [[0.0, 2.04, 1.64], [1.89, 2.03, 0.52]], "bare_film": {"M's_neighbours_Å": "O 1.65, O 1.66, N 1.71, C 1.86", "X's_neighbours_Å": "H 1.09, H 1.10, Si 1.84, Si 1.86", "angles_at_X_from_M_degrees": [109, 110, 112], "distances_Å": {"M–X": 1.86}, "Bader_charges": {"M": 3.12, "X": -1.48}, "gap_at_Γ_eV": {"r²SCAN+rVV10": 4.68, "PBE0-D3(BJ)": 6.46}}, "before the top": {"distances_Å": {"M–X": 1.86, "M–Y": 4.23, "Y–H": 1.43, "X–H": 5.6}, "Bader_charges": {"M": 3.12, "X": -1.47, "Y": -0.16, "H": 0.18}, "Y's_neighbours_Å": "H 1.43", "gap_at_Γ_eV": {"r²SCAN+rVV10": 4.67, "PBE0-D3(BJ)": 6.47}}, "top": {"distances_Å": {"M–X": 2.06, "M–Y": 3.27, "Y–H": 1.96, "X–H": 1.28}, "Bader_charges": {"M": 3.14, "X": -1.34, "Y": -0.6, "H": 0.27}, "gap_at_Γ_eV": {"r²SCAN+rVV10": 3.93, "PBE0-D3(BJ)": 5.54}}, "products": {"distances_Å": {"M–X": 3.21, "M–Y": 2.19, "Y–H": 4.85, "X–H": 1.09}, "Bader_charges": {"M": 3.11, "X": -0.74, "Y": -0.68, "H": 0.04}, "Y's_neighbours_Å": "Si 2.19", "gap_at_Γ_eV": {"r²SCAN+rVV10": 4.58, "PBE0-D3(BJ)": 6.3}}, "atoms_about_M_at_the_top_Å": "Si(M) 0.00 0.00 0.00; O 0.89 -0.95 -0.90; O 0.18 0.06 1.61; N -0.23 1.64 -0.23; H(H) -1.24 -0.45 -1.51; C(X) -1.82 -0.86 -0.44; H -1.51 -1.33 0.52; H -0.27 2.04 -1.16; Si -1.12 2.48 1.02; H -2.07 -1.79 -0.98; O 2.02 -1.60 1.48; Si -3.24 0.29 -0.08; Br(Y) -0.50 0.10 -3.23; O -3.54 1.18 -1.45; H -2.69 -0.98 -3.44", "rates": {"25 °C": {"log10_prefactor_per_s": 12.7, "log10_rate_once_there_per_s": -21.7, "log10_rate_at_1_bar_per_s": -21.7, "its_range_over_the_methods": [-24.8, -21.7], "free_energy_of_reaction_eV": 0.53}, "400 °C": {"log10_prefactor_per_s": 12.3, "log10_rate_once_there_per_s": -3.0, "log10_rate_at_1_bar_per_s": -5.5, "its_range_over_the_methods": [-8.0, -5.5], "free_energy_of_reaction_eV": 1.1}, "900 °C": {"log10_prefactor_per_s": 12.1, "log10_rate_once_there_per_s": 3.4, "log10_rate_at_1_bar_per_s": -0.7, "its_range_over_the_methods": [-2.2, -0.7], "free_energy_of_reaction_eV": 1.84}}}, "doubts": ["Some of these results are doubtful; see the notes after them."], "notes_on_the_results": {"doubts": ["The path's stretches weren't all joined by saddles' own descents, so it may have a further hump."]}}, {"cell": 3, "atoms_M_and_X": [27, 108], "chosen_for": "a low top and low products", "outcome": "The path has one saddle.", "over_the_free_gas_and_the_bare_film_eV": {"before the top": {"r²SCAN+rVV10": -0.6, "r²SCAN": -0.28, "rev-vdW-DF2": -0.61, "PBE0-D3(BJ)": -0.64}, "top": {"r²SCAN+rVV10": 0.48, "r²SCAN": 0.81, "rev-vdW-DF2": 0.65, "PBE0-D3(BJ)": 0.49}, "products": {"r²SCAN+rVV10": -2.68, "r²SCAN": -2.35, "rev-vdW-DF2": -2.18, "PBE0-D3(BJ)": -2.89}}, "barrier_eV": {"r²SCAN+rVV10": 1.08, "r²SCAN": 1.09, "rev-vdW-DF2": 1.25, "PBE0-D3(BJ)": 1.13}, "r²SCAN+rVV10": {"zero-point_energies_to_add_eV": {"before the top": 0.04, "top": -0.01, "products": 0.17}, "top's_imaginary_wavenumber_with_the_rest_of_the_film_held_per_cm": 328, "bare_film": {"M's_neighbours_Å": "O 1.65, O 1.68, N 1.76, C 1.98", "X's_neighbours_Å": "H 1.10, H 1.11, Si 1.98, Si 1.98", "angles_at_X_from_M_degrees": [97, 109, 140], "distances_Å": {"M–X": 1.98}, "Bader_charges": {"M": 3.04, "X": -1.33}, "gap_at_Γ_eV": {"r²SCAN+rVV10": 4.68, "PBE0-D3(BJ)": 6.46}}, "before the top": {"distances_Å": {"M–X": 1.98, "M–Y": 4.12, "Y–H": 1.44, "X–H": 4.47}, "Bader_charges": {"M": 3.04, "X": -1.35, "Y": -0.18, "H": 0.19}, "Y's_neighbours_Å": "H 1.44", "gap_at_Γ_eV": {"r²SCAN+rVV10": 4.67, "PBE0-D3(BJ)": 6.47}}, "top": {"distances_Å": {"M–X": 2.09, "M–Y": 3.44, "Y–H": 1.86, "X–H": 1.28}, "Bader_charges": {"M": 3.07, "X": -1.25, "Y": -0.6, "H": 0.3}, "gap_at_Γ_eV": {"r²SCAN+rVV10": 3.35, "PBE0-D3(BJ)": 4.85}}, "products": {"distances_Å": {"M–X": 3.57, "M–Y": 2.22, "Y–H": 3.91, "X–H": 1.09}, "Bader_charges": {"M": 3.1, "X": -0.79, "Y": -0.69, "H": 0.05}, "Y's_neighbours_Å": "Si 2.22", "gap_at_Γ_eV": {"r²SCAN+rVV10": 4.77, "PBE0-D3(BJ)": 6.55}}, "atoms_about_M_at_the_top_Å": "Si(M) 0.00 0.00 0.00; O 1.39 -0.17 0.80; O -0.51 -1.28 -0.88; N 0.29 1.28 -1.14; C(X) -1.16 0.70 1.59; H -0.97 1.70 1.14; H(H) -0.64 -0.31 2.18; H -2.18 0.39 1.34; Si 1.57 2.41 -0.72; Br(Y) -0.50 -2.09 2.68; Si -1.46 1.77 3.33; O -3.48 2.16 0.96; O -0.54 3.09 3.08; O -1.28 0.94 4.72; H -1.16 -3.14 4.70", "rates": {"25 °C": {"log10_prefactor_per_s": 13.1, "log10_rate_once_there_per_s": -5.1, "log10_rate_at_1_bar_per_s": -5.1, "its_range_over_the_methods": [-8.1, -5.1], "free_energy_of_reaction_eV": -2.08}, "400 °C": {"log10_prefactor_per_s": 12.7, "log10_rate_once_there_per_s": 4.6, "log10_rate_at_1_bar_per_s": 2.0, "its_range_over_the_methods": [-0.4, 2.0], "free_energy_of_reaction_eV": -1.53}, "900 °C": {"log10_prefactor_per_s": 12.6, "log10_rate_once_there_per_s": 7.9, "log10_rate_at_1_bar_per_s": 3.7, "its_range_over_the_methods": [2.3, 3.7], "free_energy_of_reaction_eV": -0.81}}}}, {"cell": 3, "atoms_M_and_X": [36, 108], "chosen_for": "a low top", "no_result": "r²SCAN+rVV10 gave no result here. The search hadn't ended after 240 DFT calculations."}], "run_times": ["r²SCAN+rVV10 relaxation of the film alone, in VASP, 3 runs (122 atoms): 182 to 243 s each on 16 vCPUs (AMD EPYC, Intel Xeon).", "a search for the reaction's paths with the learned potential PET-MAD and D3(BJ), 3 runs (124 atoms): 6,579 to 9,092 s each on 8 vCPUs (AMD EPYC).", "r²SCAN+rVV10 search for the saddle and its two sides, in VASP, with the learned potential PET-MAD choosing the steps, 6 runs (124 atoms): 2,359 to 17,960 s each on 16 vCPUs (AMD EPYC, Intel Xeon).", "r²SCAN+rVV10 relaxation of the products, in VASP, with the learned potential PET-MAD choosing the steps, 6 runs (124 atoms): 195 to 318 s each on 16 vCPUs (AMD EPYC, Intel Xeon).", "single points in r²SCAN+rVV10, then rev-vdW-DF2, then r²SCAN, then PBE0-D3(BJ), in VASP, 18 runs (2 to 124 atoms): 338 to 3,320 s each on 16 vCPUs (AMD EPYC, Intel Xeon).", "r²SCAN+rVV10 vibrations of the reacting atoms, by finite differences, in VASP, 20 runs (122 to 124 atoms): 637 to 2,906 s each on 16 vCPUs (AMD EPYC, Intel Xeon).", "r²SCAN+rVV10 single points with no spin, opposed spins and as a triplet, in VASP, 10 runs (124 atoms): 448 to 2,182 s each on 16 vCPUs (AMD EPYC, Intel Xeon).", "r²SCAN+rVV10 relaxation of the film once the gas is taken out, in VASP, with the learned potential PET-MAD choosing the steps, 5 runs (122 atoms): 180 to 355 s each on 16 vCPUs (AMD EPYC, Intel Xeon).", "r²SCAN+rVV10 relaxation and vibrations of the free gas, in VASP (2 atoms): 370 s on 16 vCPUs (AMD EPYC)."]}